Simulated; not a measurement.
{"formula": "C6H9N3S", "space_group": "P-1", "property": "relaxed structure and formation energy", "method": {"name": "r²SCAN+rVV10", "program": "dft", "known_error": "On molecular and organic crystals with hydrogen in our tests, none with a Hubbard U, it put 14 formation energies 0.1 eV per atom below their measured enthalpies, and made volumes 5% too small, on average. Its competing phases and elements may have used any of our builds. Put on one zero, their energies agreed within 0.13 meV per atom in nine of ten, but about one magnetic run in fifty ended in another state."}, "notes": ["The hull is built from a list of measured and predicted phases of these elements, in the same method. Most of those were relaxed by a learned potential and then loosely by DFT, which in a few left the potential's cell as it was.", "The formation energy leaves out zero-point energy, which matters with so much hydrogen, and in our tests those of compounds rich in N–H bonds lay 0.06 to 0.19 eV per atom below their measured enthalpies.", "The cohesive energy is relative to free atoms, and not to free molecules.", "An organic compound can lie far above the hull and still keep, since its bonds change only over high barriers.", "The groups are judged by their atoms' distances, and leave out bonds to metals.", "A label such as C1 counts that element's sites, in the structure's order.", "The formation energy is relative to graphite, H₂ molecules, N₂ molecules and orthorhombic S₈.", "Our list of phases has no other structure of this formula, so none was compared.", "In a crystal of molecules, the gap in r²SCAN+rVV10 was typically 35 to 45% narrower than by G₀W₀ in our tests."], "structure": {"cell": {"a": 8.358, "b": 9.152, "c": 10.563, "alpha": 66.73, "beta": 73.53, "gamma": 76.2}, "sites": [["C", "2i", 0.0701, 0.3691, 0.3387], ["C", "2i", 0.0743, 0.2417, 0.9742], ["C", "2i", 0.0899, 0.7064, 0.0388], ["C", "2i", 0.0998, 0.6361, 0.6167], ["C", "2i", 0.1442, 0.2295, 0.3052], ["C", "2i", 0.1456, 0.144, 0.8914], ["C", "2i", 0.2178, 0.6064, 0.9659], ["C", "2i", 0.2317, 0.5099, 0.5804], ["C", "2i", 0.2526, 0.7563, 0.1831], ["C", "2i", 0.2678, 0.8477, 0.5869], ["C", "2i", 0.3211, 0.0599, 0.8718], ["C", "2i", 0.3259, 0.1851, 0.2486], ["H", "2i", 0.1349, 0.4631, 0.3288], ["H", "2i", 0.1343, 0.2689, 0.0384], ["H", "2i", 0.1292, 0.9327, 0.267], ["H", "2i", 0.1395, 1.0169, 0.6767], ["H", "2i", 0.159, 0.582, 0.8977], ["H", "2i", 0.1698, 0.4078, 0.6011], ["H", "2i", 0.2666, 0.4931, 0.0394], ["H", "2i", 0.2988, 0.5495, 0.4704], ["H", "2i", 0.3236, 0.8332, 0.3102], ["H", "2i", 0.3276, 0.6663, 0.9022], ["H", "2i", 0.3273, 0.4702, 0.644], ["H", "2i", 0.3275, 0.9492, 0.8539], ["H", "2i", 0.3455, 0.161, 0.1515], ["H", "2i", 0.3491, 0.0379, 0.5864], ["H", "2i", 0.3723, 0.0317, 0.9643], ["H", "2i", 0.3945, 0.2827, 0.2269], ["H", "2i", 0.3808, 0.0771, 0.3244], ["H", "2i", 0.4022, 0.1373, 0.7818], ["N", "2i", 0.0289, 0.1396, 0.3283], ["N", "2i", 0.0342, 0.1356, 0.828], ["N", "2i", 0.1117, 0.7719, 0.1297], ["N", "2i", 0.1219, 0.7791, 0.6224], ["N", "2i", 0.234, 0.8517, 0.2555], ["N", "2i", 0.249, 0.9765, 0.6202], ["S", "2i", 0.4279, 0.6281, 0.1606], ["S", "2i", 0.4541, 0.7724, 0.5064]], "relaxed_in": "r²SCAN+rVV10", "before_relaxation": {"source": "a measured one from the Crystallography Open Database", "space_group": "P-1", "cell": {"a": 8.413, "b": 9.333, "c": 10.846, "alpha": 68.71, "beta": 73.31, "gamma": 76.7}, "sites": [["C", "2i", 0.0625, 0.3691, 0.3347], ["C", "2i", 0.0698, 0.2372, 0.9809], ["C", "2i", 0.0896, 0.7096, 0.0345], ["C", "2i", 0.1047, 0.6369, 0.619], ["C", "2i", 0.1385, 0.2305, 0.3053], ["C", "2i", 0.1447, 0.1447, 0.8953], ["C", "2i", 0.2205, 0.6122, 0.9618], ["C", "2i", 0.2384, 0.5134, 0.5837], ["C", "2i", 0.2444, 0.7485, 0.1873], ["C", "2i", 0.2704, 0.8513, 0.581], ["C", "2i", 0.32, 0.0613, 0.8774], ["C", "2i", 0.3203, 0.1865, 0.2495], ["H", "2i", 0.1124, 0.4605, 0.3175], ["H", "2i", 0.1231, 0.2566, 0.0393], ["H", "2i", 0.1298, 0.9163, 0.2674], ["H", "2i", 0.1597, 0.9952, 0.6724], ["H", "2i", 0.1759, 0.5924, 0.8983], ["H", "2i", 0.1907, 0.4205, 0.6064], ["H", "2i", 0.254, 0.5155, 0.0263], ["H", "2i", 0.2877, 0.5476, 0.4882], ["H", "2i", 0.2921, 0.8266, 0.322], ["H", "2i", 0.3158, 0.666, 0.9139], ["H", "2i", 0.323, 0.4924, 0.6338], ["H", "2i", 0.3267, 0.9799, 0.8409], ["H", "2i", 0.3326, 0.1102, 0.2061], ["H", "2i", 0.3371, 0.0232, 0.5969], ["H", "2i", 0.3507, 0.0173, 0.9636], ["H", "2i", 0.3665, 0.2769, 0.1844], ["H", "2i", 0.3784, 0.1443, 0.322], ["H", "2i", 0.3952, 0.1331, 0.816], ["N", "2i", 0.026, 0.1389, 0.3313], ["N", "2i", 0.039, 0.1403, 0.8275], ["N", "2i", 0.1078, 0.7683, 0.1301], ["N", "2i", 0.1257, 0.7805, 0.6202], ["N", "2i", 0.2226, 0.8378, 0.2642], ["N", "2i", 0.2507, 0.9764, 0.6165], ["S", "2i", 0.4172, 0.6239, 0.1638], ["S", "2i", 0.4526, 0.7822, 0.4948]]}}, "values": {"formation_energy_eV_per_atom": -0.07, "energy_above_hull_meV_per_atom": 179, "cohesive_energy_eV_per_atom": 4.53, "band_gap_eV": 2.87, "gap_is_direct": false, "least_direct_gap_eV": 2.89, "density_g_per_cm3": 1.46, "volume_Å3_per_atom": 9.27, "magnetic_order": "none", "covalent_groups_of_non_metals_per_formula_unit": {"C6H9N3S": 1}, "dimensions_of_bonding": 0, "is_polar": false, "nearest_neighbours_Å": {"H–N": 1.02, "C–H": 1.08, "C–N": 1.32, "N–N": 1.38, "C–S": 1.67}, "neighbours": {"C1 and C2": "1 H at 1.08 Å and 2 C at 1.37 to 1.41 Å (C–C–C 107°)", "C3, C4, C5 and C6": "2 C at 1.37 to 1.49 Å and 1 N at 1.32 to 1.39 Å", "C7, C8, C11 and C12": "3 H at 1.09 Å and 1 C at 1.48 to 1.49 Å", "C9 and C10": "2 N at 1.32 to 1.40 Å (114 to 115° apart) and 1 S at 1.67 to 1.68 Å", "H1, H2, H5, H6, H7, H8, H10, H11, H12, H13, H15, H16, H17 and H18": "1 C at 1.08 to 1.09 Å", "H3 and H4": "1 N at 1.02 Å, facing 1 N at 2.15 Å (N–H···N 144°)", "H9 and H14": "1 N at 1.02 Å, facing 1 S at 2.41 to 2.42 Å (N–H···S 160 to 169°)", "N1 and N2": "1 C at 1.32 Å and 1 N at 1.38 Å (C–N–N 105°)", "N3 and N4": "1 N at 1.38 Å and 2 C at 1.39 to 1.40 Å", "N5 and N6": "2 H at 1.02 Å (119° apart) and 1 C at 1.32 to 1.33 Å", "S1 and S2": "1 C at 1.67 to 1.68 Å"}, "lowest_mixture_of_other_formulas": [{"formula": "(NH4)2S", "space_group": "Fm-3m", "share_of_atoms": 0.579, "formation_energy_eV_per_atom": -0.377, "structure_is_from": "OQMD"}, {"formula": "C", "share_of_atoms": 0.289}, {"formula": "C3H6N6", "space_group": "P2_1/c", "share_of_atoms": 0.132, "formation_energy_eV_per_atom": -0.23}], "energy_above_that_mixture_meV_per_atom": 179}, "measured": ["Measured at 140 K: a = 8.413 Å, b = 9.333 Å, c = 10.846 Å, α = 68.71°, β = 73.31° and γ = 76.70° (Kovács et al., New Journal of Chemistry, 2005; COD 7050066). The relaxed volume is 6.4% smaller. In the measured cell, the relaxed fractional coordinates put every atom but H within 0.17 Å of its measured place, and every H within 0.62 Å. A measured place of H is often rough, above all where it was found with X-rays, which hardly see H and put it too near the atom that it is bonded to.", "Measured: volume 9.90 Å³/atom (140 K, diffraction)."], "notes_on_the_results": {"notes": ["DFT reaches this structure both by itself and after a learned potential has taken the relaxation's first steps. No distortion of lower symmetry was looked for, except any that an order of spins or orbitals brings, so the crystal may be unstable against one.", "Its volume ends 6% smaller than in the measured structure from which it began. The calculation leaves out thermal and zero-point expansion.", "The strongest bonds, judged by their lengths, form separate C₆H₉N₃S groups, and the shortest contact between those is H–H at 2.14 Å. Between atoms other than H it is N–N at 3.03 Å.", "No moments survive from a start with parallel spins.", "The band gap is indirect, from the zone-boundary point k = (0.5, 0.5, 0) to the zone-boundary point k = (0, 0.5, 0.5). The least direct gap lies at a point near k = (−0.05, 0.5, 0.31). Here k is in the reciprocal axes of the conventional cell."]}, "run_times": {"relaxation_and_ground_state": ["The learned potential PET-MAD, first guess at the structure, which DFT may not use (76 atoms): 1.7 min on 4 vCPUs (AMD EPYC).", "r²SCAN+rVV10 single point, 2 runs (76 atoms, 12 k-points, spin-polarised): 11 to 12 s each on 16 vCPUs (AMD EPYC).", "r²SCAN+rVV10 relaxation, 4 runs (76 atoms): from 16 s (18 k-points, 2 steps) to 70 s (60 k-points, 2 steps) on 16 vCPUs, summing to 2.6 min.", "r²SCAN+rVV10 single point with band energies, 2 runs (76 atoms, 18 k-points): 35 s (bands at 77 k-points) and 42 s (bands at 40 k-points) on 16 vCPUs.", "Together these used 76 vCPU-minutes."]}}